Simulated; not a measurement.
{"formula": "In2Pa2S5", "space_group": "Cmce", "property": "magnetic ground state among collinear orders", "method": {"name": "r²SCAN+rVV10", "program": "dft", "known_error": "On compounds of Ce, Yb and the actinides in our tests, it told rightly whether a magnet has a net moment or is an antiferromagnet in 29 of 41, and gave moments to 30 of 43 that have no magnetic order. Its competing phases and elements may have used any of our builds. Put on one zero, their energies agreed within 0.13 meV per atom in nine of ten, but about one magnetic run in fifty ended in another state."}, "notes": ["The moments are spins alone, and a site's is that within a sphere whose radius is about 0.4 of its atom's shortest bond.", "The values with spin–orbit coupling rest on a further run, with no atom moved and the spins started along c. All the others leave it out.", "The polarisation is averaged over about 0.1 eV.", "Few compounds of Pa have been made, so a missing competing phase is likelier than usual.", "A partly filled 5f shell has several states in r²SCAN, and a calculation can end in one that is up to 0.1 eV per atom above the lowest, with another gap and another ranking of the magnetic orders.", "The moments on protactinium are the spins alone, without the orbital moment, which opposes the spin and is usually as large or larger. The real moments on protactinium, and their order, may be quite different, or they may vanish.", "r²SCAN+rVV10 can give a metal moments that are too large, or that the real one lacks, and can choose the wrong order."], "caution": "Some of these results are doubtful; see the notes after them.", "structure": {"cell": {"a": 15.43, "b": 7.557, "c": 7.543}, "sites": [["In", "8d", 0.203, 0, 0], ["Pa", "8f", 0, 0.1588, 0.3414], ["S", "4a", 0, 0, 0], ["S", "16g", 0.113, 0.148, 0.6477]], "relaxed_in": "r²SCAN+rVV10", "starting_structure": "a calculated one from the Alexandria database"}, "values": {"magnetic_order": "ferromagnetic", "kind_of_order_is_decided_in_this_method": false, "net_moment_μB_per_formula_unit": 2.0, "magnetisation_T": 0.11, "site_moments_μB": {"Pa": 0.77}, "spin_polarisation_at_fermi_level_percent": 100, "whole_band_gap_of_the_insulating_spin_eV": 1.26, "with_spin_orbit": {"sizes_of_spin_moments_μB": {"Pa": 0.68}, "net_spin_moment_μB_per_formula_unit": 1.85}, "without_it_on_the_same_k_points": {"sizes_of_spin_moments_μB": {"Pa": 0.77}, "net_spin_moment_μB_per_formula_unit": 2.0}, "list_of_orders": [{"order": "parallel spins", "energy_meV_per_magnetic_atom": 0}, {"order": "spins opposed in none of the Pa–Pa pairs at 3.39 Å, none at 4.02 Å, none at 5.68 Å and all at 7.84 Å", "energy_meV_per_magnetic_atom": 0.8}, {"order": "spins opposed in none of the Pa–Pa pairs at 3.39 Å, half at 4.02 Å, all at 5.68 Å and half at 7.84 Å", "energy_meV_per_magnetic_atom": 22}, {"order": "spins opposed in none of the Pa–Pa pairs at 3.39 Å, all at 4.02 Å, none at 5.68 Å and all at 7.84 Å", "energy_meV_per_magnetic_atom": 41}]}, "ground_state": {"method": "r²SCAN+rVV10", "program": "dft", "energy_above_hull_meV_per_atom": 102}, "notes_on_the_results": {"notes": ["By their coarse meshes of k-points, the list's energies can be several meV off.", "The magnetic order is undecided, since the lowest states are too close to rank with confidence. One of them has opposed spins and no net moment, and the values are for another. The pairs that S bridges at over 140° are Pa–S–Pa at 5.68 Å (180°).", "This is the lowest state found from 13 collinear starts. The list's distances and energies, per Pa, are from rougher runs with fewer k-points, on the structure relaxed from parallel spins. With the full k-points, and relaxed only where that promised a gain, the best other state lies 0.7 meV per Pa higher. The list leaves out further states, from +41 up.", "It is a half-metal, with its gap in the minority spin. r²SCAN puts the filled 5f levels of protactinium too high and the empty ones too low, which can close a gap, and then makes its magnetic order and spin polarisation unreliable.", "Spin–orbit coupling takes the ground state's density of states at the Fermi level from 0.20 to 0.44 per eV per atom."]}}